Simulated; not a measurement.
{"formula": "Ca4O(PO4)2", "space_group": "P2_1", "property": "Bader charges", "method": {"name": "r²SCAN, with Bader's analysis of the density", "program": "our DFT code", "known_error": "In our tests on over 100 crystals, our DFT code's and VASP's mean charges of an element differed by 0.01 e in the median, and by about 0.3 e at most, in perchlorates, where our DFT code's match a calculation with all the electrons."}, "notes": ["Sites are numbered by element in the order of the structure's list, and are given only where an element's atoms differ by 0.05 e or more.", "A Bader charge is not an oxidation state: in a salt it's usually smaller, and in an alloy it also counts how the atoms share the space.", "Our own script averages the atoms' charges, and gives any maximum of the density on a bond between two like atoms of a non-metal or metalloid to those atoms.", "The remaining notes are on the crystal's structure and ground state.", "The gap in r²SCAN is typically 20 to 30% too narrow, by our tests."], "structure": {"cell": {"a": 6.999, "b": 11.944, "c": 9.432, "beta": 90.85}, "sites": [["Ca", "2a", 0.0133, 0, 0.3628], ["Ca", "2a", 0.0324, 0.7748, 0.8935], ["Ca", "2a", 0.2301, 0.2348, 0.4683], ["Ca", "2a", 0.248, 0.5098, 0.0127], ["Ca", "2a", 0.2583, 0.0395, 0.7436], ["Ca", "2a", 0.2708, 0.7312, 0.2526], ["Ca", "2a", 0.4675, 0.2297, 0.1027], ["Ca", "2a", 0.4867, 0.9848, 0.4127], ["P", "2a", 0.2319, 0.3229, 0.7852], ["P", "2a", 0.239, 0.008, 0.0895], ["P", "2a", 0.2368, 0.4726, 0.3198], ["P", "2a", 0.2904, 0.7571, 0.6248], ["O", "2a", 0.0425, 0.2985, 0.7064], ["O", "2a", 0.0797, 0.5491, 0.2612], ["O", "2a", 0.0825, 0.958, 0.9929], ["O", "2a", 0.096, 0.6955, 0.6263], ["O", "2a", 0.1653, 0.1172, 0.1596], ["O", "2a", 0.2089, 0.4347, 0.4745], ["O", "2a", 0.2288, 0.2952, 0.9446], ["O", "2a", 0.2309, 0.0592, 0.5099], ["O", "2a", 0.2476, 0.3655, 0.227], ["O", "2a", 0.2645, 0.6932, 0.0156], ["O", "2a", 0.2705, 0.4509, 0.774], ["O", "2a", 0.2901, 0.9293, 0.2137], ["O", "2a", 0.2891, 0.8419, 0.75], ["O", "2a", 0.3276, 0.8143, 0.4835], ["O", "2a", 0.3851, 0.2528, 0.7113], ["O", "2a", 0.4137, 0.0373, -0.0014], ["O", "2a", 0.4218, 0.5406, 0.314], ["O", "2a", 0.4585, 0.6748, 0.6578]], "relaxed_in": "r²SCAN", "starting_structure": "a measured one from the Crystallography Open Database"}, "values": {"mean_charges_e": {"Ca": 1.62, "P": 3.86, "O": -1.58}, "charges_of_unlike_sites_e": {"O1": -1.59, "O2": -1.59, "O3": -1.59, "O4": -1.6, "O5": -1.6, "O6": -1.6, "O7": -1.6, "O8": -1.45, "O9": -1.6, "O10": -1.48, "O11": -1.59, "O12": -1.59, "O13": -1.59, "O14": -1.59, "O15": -1.59, "O16": -1.6, "O17": -1.59, "O18": -1.59}, "mean_basin_volumes_Å3": {"Ca": 12.1, "P": 2.8, "O": 15.9}}, "ground_state": {"method": "r²SCAN", "program": "our DFT code", "energy_above_hull_meV_per_atom": 0, "magnetic_order": "none"}, "run_times": {"this_property": ["Our DFT code, r²SCAN single point with Bader charges (60 atoms, 48 k-points): 98 s on 16 vCPUs (AMD EPYC)."]}}